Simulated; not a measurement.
{"material": "amorphous Ge₃₂Se₂₅Te₂₄S₁₉", "family": "infrared chalcogenide glasses", "design": {"base": "Ge", "second": "Te", "second_percent": 24, "third": "Se", "third_percent": 25, "fourth": "S", "fourth_percent": 19}, "nominal_atomic_percent": {"Ge": 32.0, "S": 19.0, "Se": 25.0, "Te": 24.0}, "method": "One cell of this glass, which learned potentials quenched from the melt and DFT then relaxed. One cell's values scatter about the glass's. The melts were cooled under a load, which was chosen to bring six trial glasses near their measured densities. So fast a quench leaves more disorder than a real glass has, and the composition may really crystallise or unmix. VASP then calculated the cells in r²SCAN+rVV10 at one k-point, without spin. A learned potential proposes how the ions follow a strain or a field, and directions in which it slides are pinned. That can leave one cell's modulus a fifth too high. The moduli are Voigt's averages, an upper bound. Neighbours are counted within 0.4 Å of the sum of their covalent radii but not across four-membered rings, and their means are over the atoms. The mean bond length averages each kind of bond's median. The formation energy is from the elements' crystals and molecules, with no correction. The electrons' responses are plain r²SCAN's. The spectrum is of independent electrons on a finer mesh, with the empty bands raised by HSE06's shift. Tauc's line is fitted where α is 100,000 to 400,000 per cm. The index is at 1550 nm, from that spectrum alone. The index leaves out the defects' absorption, below the Tauc gap or under 0.25 eV in r²SCAN. A nearly gapless cell's index can be a fifth from the others'.", "check_against_measurements": {"summary": "Against measurements on chalcogenide films and glasses, this method's mean error, and its root-mean-square error in a change, were: density 3% low and 4% (32 cases, and 1 with no value); Young's modulus 14% low and 20% (32 cases); index 7% high and 11% (18 cases); dielectric constant κ 4% high and 24% (8 cases, and 2 with no value); Tauc gap 22% low and 29% (27 cases). Over amorphous materials of all sorts, they were 1% high and 2% for 50 bond lengths, and 1% high and 13% for 53 coordination numbers. Between like materials the Tauc gap did no better than predicting no change. There were too few cases to judge dielectric constant κ. No formation energy or thermal conductivity was compared.", "properties": {"density": {"bar": "met", "least_change_taken_as_resolved": "10%"}, "Young's modulus": {"bar": "missed, with an error in a change of 20%, against a bar of 13% and 44% for predicting no change", "least_change_taken_as_resolved": "22%"}, "refractive index": {"bar": "missed, with an error in a change of 11%, against a bar of 3.5% and 22% for predicting no change", "least_change_taken_as_resolved": "13%"}, "mean bond length": {"bar": "missed, with an error in a change of 2.7% among films, against a bar of 2% and 22% for predicting no change", "least_change_taken_as_resolved": "4%"}, "mean coordination number": {"bar": "missed, with an error in a change of 13% (15% among films), against a bar of 10% and 69% for predicting no change", "least_change_taken_as_resolved": "17%"}}, "failed": {"Tauc gap, between like materials": "an error in a change of 29%, against a bar of 9% and 24% for predicting no change"}}, "atoms_in_the_cell": {"Ge": 32, "S": 19, "Se": 25, "Te": 24}, "density_g_per_cm3": 4.242, "youngs_modulus_gpa": 18.731, "mean_coordination": 2.66, "mean_bond_length_angstrom": 2.422, "formation_energy_ev_per_atom": -0.143, "bulk_modulus_gpa": 13.28, "shear_modulus_gpa": 7.404, "failures": [], "structure_from_the_learned_potential": {"cubic_cell_side_angstrom": 14.527, "positions_angstrom": {"Ge": [[1.921, 2.787, 14.019], [13.149, 3.647, 9.416], [12.698, 11.622, 5.414], [13.329, 9.525, 8.568], [11.342, 4.295, 5.925], [3.535, 12.285, 11.04], [11.981, 9.017, 13.336], [4.733, 11.16, 7.081], [10.92, 3.888, 12.353], [3.214, 1.475, 2.65], [7.286, 14.362, 8.224], [0.728, 10.874, 12.088], [9.73, 11.936, 12.967], [10.147, 5.312, 3.392], [2.615, 8.365, 7.864], [3.45, 5.993, 13.638], [10.057, 9.402, 6.469], [0.976, 2.582, 2.676], [14.471, 2.539, 6.029], [8.278, 13.142, 1.791], [1.65, 8.871, 0.49], [5.471, 6.049, 8.459], [1.413, 14.432, 12.086], [7.364, 6.819, 1.784], [4.009, 7.918, 5.916], [6.242, 0.09, 4.405], [9.388, 12.755, 5.007], [8.945, 3.966, 0.563], [10.142, 0.963, 14.154], [4.1, 7.727, 2.487], [10.531, 0.968, 10.131], [0.645, 14.035, 3.956]], "S": [[12.074, 5.787, 4.397], [11.502, 13.411, 4.81], [2.642, 7.67, 4.183], [5.464, 9.625, 5.642], [2.694, 10.248, 11.251], [0.649, 3.917, 0.932], [2.2, 1.06, 10.375], [9.418, 7.27, 2.565], [9.57, 5.367, 13.441], [11.788, 2.407, 13.81], [6.137, 7.78, 3.366], [0.423, 1.207, 13.525], [12.261, 2.26, 5.804], [0.845, 0.456, 6.012], [10.74, 3.82, 1.856], [3.167, 13.356, 12.943], [8.627, 11.551, 3.289], [6.338, 14.182, 2.201], [1.955, 7.606, 13.191]], "Se": [[0.89, 4.062, 4.497], [10.725, 14.085, 12.333], [9.811, 13.885, 8.685], [2.447, 4.278, 12.261], [13.806, 0.92, 2.645], [2.451, 10.752, 7.609], [14.22, 12.892, 11.448], [6.219, 10.53, 8.887], [0.591, 10.899, 14.423], [10.405, 14.272, 1.64], [8.04, 1.975, 14.148], [3.665, 9.723, 1.339], [11.072, 8.736, 8.52], [8.604, 7.527, 6.177], [8.837, 11.429, 6.868], [3.841, 7.375, 9.669], [0.064, 11.724, 3.984], [8.482, 0.427, 5.163], [7.005, 4.503, 1.767], [11.693, 9.562, 4.755], [9.082, 4.141, 5.152], [3.629, 5.635, 1.465], [4.973, 5.784, 6.169], [2.711, 13.694, 2.828], [12.845, 1.298, 9.722]], "Te": [[7.967, 6.977, 8.64], [4.656, 13.646, 6.27], [9.926, 10.778, 10.67], [13.179, 4.977, 11.672], [14.447, 7.85, 2.168], [13.736, 8.95, 11.212], [0.173, 7.497, 7.628], [5.852, 5.987, 12.609], [0.889, 3.686, 8.162], [6.696, 8.059, 14.128], [4.205, 1.951, 0.317], [9.203, 3.096, 10.569], [11.516, 5.276, 8.262], [6.455, 0.205, 10.808], [13.339, 12.017, 7.905], [5.307, 3.607, 9.464], [7.421, 12.073, 14.146], [6.146, 11.995, 10.985], [2.527, 13.583, 9.026], [9.85, 8.372, 12.029], [12.706, 6.955, 0.257], [11.575, 11.218, 0.108], [7.158, 2.513, 7.69], [4.859, 2.303, 4.538]]}}, "structure_relaxed_by_dft": {"cubic_cell_side_angstrom": 14.612, "positions_angstrom": {"Ge": [[1.936, 2.829, 14.108], [13.174, 3.613, 9.516], [12.738, 11.752, 5.289], [13.905, 9.836, 8.687], [11.398, 4.272, 5.99], [3.402, 12.292, 11.08], [12.077, 8.946, 13.638], [4.826, 11.334, 7.104], [10.94, 3.832, 12.448], [3.197, 1.536, 2.687], [7.306, 14.387, 8.35], [0.574, 10.881, 12.271], [9.691, 11.845, 13.075], [10.176, 5.231, 3.41], [2.73, 8.389, 7.794], [3.41, 6.085, 13.763], [10.393, 9.452, 6.612], [0.975, 2.683, 2.718], [14.523, 2.541, 6.086], [8.225, 13.2, 1.793], [1.583, 8.925, 0.5], [5.691, 6.19, 8.449], [1.352, 14.486, 12.195], [7.451, 6.862, 1.758], [4.235, 8.085, 5.915], [6.21, 0.081, 4.436], [9.405, 12.773, 4.962], [8.942, 3.933, 0.546], [10.074, 0.877, 14.168], [4.197, 7.846, 2.447], [10.553, 0.938, 10.171], [0.602, 14.164, 3.931]], "S": [[12.148, 5.658, 4.365], [11.468, 13.467, 4.552], [2.817, 7.859, 4.208], [5.698, 9.81, 5.72], [2.546, 10.272, 11.356], [0.674, 3.995, 0.94], [2.059, 0.993, 10.413], [9.508, 7.212, 2.591], [9.653, 5.356, 13.554], [11.769, 2.296, 13.877], [6.266, 7.974, 3.28], [0.433, 1.239, 13.647], [12.311, 2.22, 5.928], [0.858, 0.485, 5.991], [10.702, 3.688, 1.885], [3.167, 13.428, 12.982], [8.502, 11.591, 3.302], [6.286, 14.244, 2.232], [1.782, 7.573, 13.316]], "Se": [[0.847, 4.124, 4.589], [10.66, 14.04, 12.391], [9.822, 13.993, 8.669], [2.522, 4.303, 12.357], [13.874, 1.037, 2.671], [2.587, 10.803, 7.648], [14.226, 12.953, 11.632], [6.462, 10.9, 8.856], [0.595, 11.023, 14.609], [10.335, 14.33, 1.604], [8.001, 1.986, 14.15], [3.682, 9.759, 1.203], [11.562, 8.92, 8.594], [8.952, 7.537, 6.367], [9.045, 11.437, 6.874], [3.951, 7.416, 9.624], [14.602, 11.877, 3.804], [8.45, 0.347, 5.207], [6.993, 4.556, 1.717], [11.798, 9.622, 4.709], [9.121, 4.138, 5.237], [3.637, 5.736, 1.517], [5.352, 6.013, 6.117], [2.679, 13.843, 2.814], [12.876, 1.259, 9.876]], "Te": [[8.181, 7.06, 8.787], [4.568, 13.788, 6.264], [10.099, 10.687, 10.781], [13.209, 4.93, 11.796], [14.572, 7.941, 2.295], [13.655, 8.977, 11.526], [0.32, 7.784, 7.195], [5.802, 6.083, 12.697], [0.834, 3.621, 8.259], [6.799, 8.109, 14.18], [4.206, 2.004, 0.357], [9.233, 3.078, 10.605], [11.588, 5.271, 8.333], [6.527, 0.128, 10.929], [13.377, 12.278, 7.675], [5.411, 3.774, 9.451], [7.36, 12.096, 14.258], [6.052, 12.017, 11.094], [2.356, 13.585, 9.089], [10.016, 8.291, 12.108], [12.723, 6.902, 0.573], [11.479, 11.182, 0.239], [7.232, 2.489, 7.784], [4.851, 2.328, 4.574]]}}, "run_times": ["melt and quench on a learned NEP in LAMMPS, and an anneal on PET-MAD-S 1.6, 6 runs (100 atoms): 1,050 to 1,089 s each on 4 vCPUs (AMD EPYC).", "r²SCAN+rVV10 relaxation in VASP, 6 runs (100 atoms): 849 to 1,604 s each on 16 vCPUs (AMD EPYC, Intel Xeon).", "r²SCAN response to a field in VASP, 4 runs (100 atoms): 1,601 to 2,598 s each on 16 vCPUs (AMD EPYC, Intel Xeon).", "r²SCAN+rVV10 force constants in VASP, 4 runs (100 atoms): 528 to 1,010 s each on 16 vCPUs (AMD EPYC, Intel Xeon).", "r²SCAN+rVV10 elastic constants in VASP, 6 runs (100 atoms): 808 to 1,533 s each on 16 vCPUs (AMD EPYC, Intel Xeon).", "HSE06 levels in VASP, 4 runs (100 atoms): 151 to 226 s each on 16 vCPUs (AMD EPYC, Intel Xeon).", "r²SCAN optical spectrum in VASP, 4 runs (100 atoms): 519 to 759 s each on 16 vCPUs (AMD EPYC, Intel Xeon)."]}